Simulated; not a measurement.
{"formula": "SrGa2P2", "space_group": "P2/m", "property": "elastic stiffness", "method": {"name": "r²SCAN, from the stresses under strains of about 1% with the atoms relaxed, at 0 K", "program": "dft", "known_error": "In our tests of r²SCAN on semiconductors and insulators without moments, the bulk modulus was typically 6% from the measured one (167 crystals), and the shear modulus 4%, mostly too high (57)."}, "notes": ["The constants are the independent ones, in Voigt's notation, with x along a and y in the plane of a and b.", "The first three moduli are a polycrystal's, as Hill's means of Reuss's and Voigt's bounds, and they give the sound speeds and the Debye temperature. The hydrostatic bulk modulus is a single crystal's, in the limit of zero pressure. The minimum conductivity is Cahill's estimate of what vibrations alone would carry in the same solid fully disordered, at high temperature, and isn't the crystal's.", "An elastically stable crystal can still have unstable vibrations."], "values": {"bulk_modulus_GPa": 64.4, "shear_modulus_GPa": 47.5, "young_modulus_GPa": 114, "poisson_ratio": 0.2, "elastically_stable": true, "elastic_constants_GPa": {"C11": 115, "C12": 50.0, "C13": 25.8, "C22": 139, "C23": 13.5, "C33": 149, "C44": 33.7, "C55": 41.9, "C66": 68.9, "C15": 2.1, "C25": 6.0, "C35": 5.1, "C46": 6.5}, "density_g_per_cm3": 4.29, "hydrostatic_bulk_modulus_GPa": 64.1, "bulk_modulus_bounds_GPa": [64.1, 64.7], "shear_modulus_bounds_GPa": [45.0, 49.9], "universal_anisotropy_index": 0.55, "bulk_over_shear_modulus": 1.36, "young_moduli_along_x_y_z_GPa": [94.2, 117, 143], "linear_compressibilities_along_x_y_z_per_TPa": [5.44, 4.78, 5.37], "longitudinal_sound_speed_km_per_s": 5.45, "transverse_sound_speed_km_per_s": 3.33, "mean_sound_speed_km_per_s": 3.67, "debye_temperature_K": 388, "minimum_lattice_thermal_conductivity_W_per_m_K": 0.85}, "structure": {"cell": {"a": 9.408, "b": 3.916, "c": 12.215, "beta": 96.23}, "sites": [["Sr", "1a", 0, 0, 0], ["Sr", "1g", 0.5, 0, 0.5], ["Sr", "2n", 0.1963, 0.5, 0.2786], ["Ga", "2m", 0.111, 0, 0.5659], ["Ga", "2m", 0.3975, 0, 0.0548], ["Ga", "2n", 0.1986, 0.5, 0.8269], ["Ga", "2n", 0.3998, 0.5, 0.7217], ["P", "2m", 0.0586, 0, 0.759], ["P", "2m", 0.4468, 0, 0.2538], ["P", "2n", 0.244, 0.5, 0.0246], ["P", "2n", 0.2609, 0.5, 0.5396]], "relaxed_in": "r²SCAN", "starting_structure": "a calculated one from the Open Quantum Materials Database"}, "ground_state": {"method": "r²SCAN", "program": "dft", "energy_above_hull_meV_per_atom": 0, "magnetic_order": "none"}, "notes_on_the_results": {"notes": ["The remaining notes are on the crystal's structure and ground state.", "At its size, the gap in r²SCAN is typically 20 to 40% too narrow, by our tests, and can be under half the real one."]}, "run_times": {"this_property": ["r²SCAN relaxation in a fixed cell for the elastic constants, 9 runs (20 atoms, 120 k-points): from 28 s (3 steps) to 56 s (5 steps) on 16 vCPUs (AMD EPYC), summing to 6.0 min."]}}